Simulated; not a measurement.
{"step": "CH2NH* → CH2N* + H*", "face": "β-Mo₂N(001)", "about": "Part of a network of reactions for the thermal atomic layer deposition of Mo2N on itself. The slab was cut from the crystal at rev-vdW-DF2's lattice (a = 4.244, c = 7.987 Å), and is 10.3 Å thick, with its lowest 67% of atoms held and Mo and N outermost. In rev-vdW-DF2 it had the lowest surface energy of 12 endings with the film's own formula, of 8 low-index faces that aren't polar, each in its smallest cell. In rev-vdW-DF2's tests of this slab with Cl, CO and an adatom, a finer k-mesh than the energies' moved an energy of adsorption by up to 0.03 eV (1.3%), a wider cell (where the site was the same) by 0.01 eV (0.4%), and more held layers by 0.01 eV (0.6%), where the percentages are of those energies' mean size. In rev-vdW-DF2 3.5% of the bulk crystal's phonon modes are imaginary, down to 125i cm⁻¹, so it may distort, though this slab didn't. By that functional's static energies this ending would take up more N wherever the film is stable, so a lone fragment here binds to a face that would probably be partly covered. Vibrations are taken on a rigid slab, so by the reduced mass the stretch of a bond to one of its N, other than H's, can be a quarter or more too low. The film is taken to be this form of the crystal, though it may grow in another, or be amorphous.", "method": "Plane-wave PAW DFT in our DFT code. rev-vdW-DF2 made the structures and vibrations, from starts that learned potentials proposed, and r²SCAN+rVV10, optB88-vdW and RPBE are single points on those structures. optB88-vdW is close kin to rev-vdW-DF2, so their agreement shows little, and RPBE has no dispersion, so it binds large fragments too weakly. A star marks what is adsorbed. Each fragment is alone in its cell on a clean face, where a film that grows is crowded and rough. Energies are electronic, with no zero-point energy unless they say so. The slab is Mo72N36, with its lowest 72 atoms held, in a cell of 1.08 nm² by 25 Å, with a dipole correction. Its k-mesh is 2×2 shifted for structures and 3×3 shifted for energies, which are extrapolated from a Gaussian smearing of 0.2 eV. Each energy had a search for lower electronic states. rev-vdW-DF2's also tested for a magnet, and the other methods have spin only where it found one. Wavenumbers are with the slab held still, so by the reduced mass the stretch of a bond to one of its atoms is too low, by up to about half where that atom is much the lighter. Reactants and products are each at their lowest found, and apart, from runs that aren't among those timed here. Free molecules and solids were relaxed in rev-vdW-DF2 too, in cells and meshes of their own, and each method has one cutoff for them and the slab. Atoms count as bonded within 1.22 times the sum of their covalent radii plus 0.1 Å, and hollows of different stacking aren't told apart.", "search": "The learned potential PET-MAD began 18 scans and 40 guesses with the bonds half made, and refined the lowest, which it also tried at 24 other places. Another learned potential climbed from 32 copies of the lowest tops. DFT tried 2 of the lowest paths, and a lower one may exist. Moves between sites and conformers are taken to be faster than the step. One calculator jumped between all these structures, which is the likely cause of any warning on its trajectory's energy.", "known_errors": ["Against 15 barriers of small molecules on Ru, Rh, Ir and NiAl, derived from measurements (three are those of functionals that match molecular beams, one of them RPBE), the mean absolute error was 0.41 eV (46% of the mean size) in rev-vdW-DF2, 0.50 (55%) in r²SCAN+rVV10, 0.35 (39%) in optB88-vdW and 0.16 (18%) in RPBE. On average rev-vdW-DF2 put the 7 from the gas 0.56 eV (77%) too low, the 5 splittings on the surface 0.29 eV (31%) too low and the 3 recombinations 0.28 eV (22%) too high. In rev-vdW-DF2, 29 differences between them of over 0.2 eV (0.87 on average) were 58% off, and 86% had the right sign. So rev-vdW-DF2 missed our pass mark (0.2 eV and 25%, with differences under 50% off and 85% right in sign). RPBE met it. Trends between faces are barely tested. No measured case had a halogen, a precursor or a large ligand, or was on Mo or a silicide.", "A random 162 steps were searched again on PET-MAD alone, about three times as hard and from another seed. In rev-vdW-DF2 its top was over 0.1 eV lower (about 14% of a typical barrier) in 24, and that much higher in 11. Only 10 of the lower ones were converged saddles that lead to the products, and those were at most 0.5 eV lower.", "As a test of the program alone, VASP made r²SCAN+rVV10 single points on the same structures for 1099 steps of smaller fragments without spin. Its barriers differed from our DFT code's by a mean 0.004 eV (0.6% of their mean size), and by at most 0.03."], "outcome": "The top is a saddle that was converged on DFT's forces, with a negative curvature along its mode. DFT relaxations from its two sides gave the structures before and after it. Those could stop at 0.05 eV/Å, so either may be a shelf and no true minimum.", "top_above_the_reactants_eV": {"rev-vdW-DF2": 1.23, "r²SCAN+rVV10": 1.31, "optB88-vdW": 1.26, "RPBE": 1.28, "range": "0.08 eV, 6% of their mean size (0.08 eV without RPBE)"}, "top_above_the_free_molecule_eV": {"rev-vdW-DF2": -1.3, "r²SCAN+rVV10": -1.4, "optB88-vdW": -1.19, "RPBE": -0.2, "range": "1.20 eV, 117% of their mean size (0.21 eV without RPBE)", "signs": "agree"}, "reaction_energy_eV": {"rev-vdW-DF2": -0.02, "r²SCAN+rVV10": 0.04, "optB88-vdW": 0.0, "RPBE": -0.03, "range": "0.07 eV, of values near zero (0.06 eV without RPBE)", "signs": "too near zero to tell"}, "rates": {"about": "By transition-state theory, at kT/h over the highest in free energy of the top and the two sides, with no tunnelling, diffusion or count of equivalent paths. Where two fragments meet, a constant is per site, and is to be multiplied by both coverages. The adsorbate's atoms vibrate harmonically on a rigid slab, with imaginary modes and those under 50 cm⁻¹ raised to that, which understates the entropy of what is loosely bound.", "°C": [200, 300, 400], "forward": {"rev-vdW-DF2_zero_point_change_to_the_top_eV": -0.19, "rev-vdW-DF2_prefactor_over_the_top_at_300_°C_per_s": "1.5e+13", "log10_rate_constant_per_s": {"rev-vdW-DF2": [2.0, 4.0, 5.5], "r²SCAN+rVV10": [1.1, 3.3, 4.8], "optB88-vdW": [1.7, 3.8, 5.3], "RPBE": [1.4, 3.6, 5.1], "range": [0.9, 0.7, 0.7], "range_without_RPBE": [0.9, 0.7, 0.7]}}, "backward": {"rev-vdW-DF2_zero_point_change_to_the_top_eV": -0.04, "rev-vdW-DF2_prefactor_over_the_top_at_300_°C_per_s": "9.8e+12", "log10_rate_constant_per_s": {"rev-vdW-DF2": [0.0, 2.3, 4.0], "r²SCAN+rVV10": [-0.2, 2.2, 3.8], "optB88-vdW": [0.0, 2.3, 3.9], "RPBE": [-0.6, 1.8, 3.5], "range": [0.6, 0.5, 0.5], "range_without_RPBE": [0.2, 0.1, 0.2]}}, "from_the_gas": {"about": "Of an ideal gas that is trapped at every collision, and then either leaves or takes this step, on 15 sites a nm².", "collisions_per_site_and_s_at_10_Pa": [15000.0, 14000.0, 13000.0], "log10_chance_per_collision": {"rev-vdW-DF2": [0.0, 0.0, 0.0], "r²SCAN+rVV10": [0.0, 0.0, 0.0], "optB88-vdW": [0.0, 0.0, 0.0], "RPBE": [-0.8, -1.4, -1.7], "range": [0.8, 1.4, 1.7], "range_without_RPBE": [0.0, 0.0, 0.0]}}}, "in_rev-vdW-DF2": {"apart": {"CH2NH*": "C to 2 Mo; H to 1 Mo; N to 2 Mo", "CH2N*": "C to 1 Mo; N to 4 Mo", "H*": "H to 4 Mo"}, "along_the_path": {"before": {"eV_against_the_top_on_the_structures_mesh": -1.22, "parting_N4–H5_Å": 1.03, "bonded": "C to 2 Mo; H to 1 Mo; N to 2 Mo"}, "top": {"eV_against_the_top_on_the_structures_mesh": 0.0, "parting_N4–H5_Å": 1.52, "bonded": "C to 2 Mo; N to 2 Mo; H to 1 Mo"}, "after": {"eV_against_the_top_on_the_structures_mesh": -1.2, "parting_N4–H5_Å": 3.78, "bonded": "C to 2 Mo; N to 2 Mo; H to 4 Mo"}}, "at_the_top": {"bonds_to_the_slab_Å": {"C1–Mo(s)": [2.3, 2.39], "N4–Mo(s)": [2.0, 2.23], "H5–Mo(s)": [1.8]}, "own_bonds_Å": {"C1–H2": 1.14, "C1–H3": 1.12, "C1–N4": 1.4}, "bader_charge_e": -1.0, "bader_charges_e": {"C1": 0.05, "H2": -0.01, "H3": 0.03, "N4": -1.03, "H5": -0.04}, "work_function_eV": {"clean": 4.15, "with_it": 4.14}, "d_band_centre_of_the_bonded_atoms_when_clean_eV": -0.3, "largest_move_of_a_slab_atom_Å": 0.14, "wavenumbers_cm-1": "1205i 255 266 282 333 398 475 737 962 1063 1122 1359 1533 2532 2773", "structure_Å": "C1 0.00 0.00 1.38; H2 0.52 0.93 1.79; H3 0.32 -0.82 2.07; N4 -1.37 0.17 1.19; H5 -2.18 -1.07 1.54; Mo(s) 0.86 1.45 -0.31; Mo(s) 0.84 -1.40 -0.24; Mo(s) -2.08 -1.40 -0.23; Mo(s) -2.04 1.44 -0.21"}}, "notes": ["No barrier was sought between the gas and its adsorbed state."], "run_times": ["a search for a fragment's poses with the learned potential PET-MAD (113 atoms): 271 s on 16 vCPUs (AMD EPYC).", "a search for a step's saddles with the learned potential PET-MAD (113 atoms): 566 s on 16 vCPUs (AMD EPYC).", "rev-vdW-DF2 search for a saddle and its ends in our DFT code, with the learned potential PET-MAD choosing the steps (113 atoms): 835 s on 16 vCPUs (AMD EPYC).", "rev-vdW-DF2 relaxation of a slab in our DFT code (108 atoms): 56 s on 16 vCPUs (AMD EPYC).", "rev-vdW-DF2 single point on a slab in our DFT code, with a search for lower electronic states, 3 runs (108 to 113 atoms): 35 to 476 s each on 16 vCPUs (AMD EPYC, Intel Xeon).", "r²SCAN+rVV10 single point on a slab in our DFT code, with a search for lower electronic states, 2 runs (108 to 113 atoms): 180 to 332 s each on 16 vCPUs (AMD EPYC, Intel Xeon).", "optB88-vdW single point on a slab in our DFT code, with a search for lower electronic states, 2 runs (108 to 113 atoms): 101 to 247 s each on 16 vCPUs (Intel Xeon).", "RPBE single point on a slab in our DFT code, with a search for lower electronic states, 2 runs (108 to 113 atoms): 135 to 180 s each on 16 vCPUs (Intel Xeon).", "searches for saddles and their ends with a learned potential, and not DFT (113 atoms): 18 s on one shared H100.", "rev-vdW-DF2 force constants of an adsorbate by finite differences in our DFT code (113 atoms): 618 s on 16 vCPUs (AMD EPYC)."]}